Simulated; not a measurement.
{"formula": "Mg2PdAu4", "space_group": "I4/mmm", "property": "relaxed structure and formation energy", "method": {"name": "r²SCAN", "program": "our DFT code", "known_error": "On alloys and other crystals with few anions or none in our tests, it missed measured formation enthalpies by 0.05 eV per atom and volumes by 1.5% on average. Its competing phases and elements may have used any of our builds. Put on one zero, their energies agreed within 0.13 meV per atom in nine of ten, but about one magnetic run in fifty ended in another state."}, "notes": ["A learned potential took the relaxation's first steps, and DFT finished it. No distortion of lower symmetry was looked for, except any that an order of spins or orbitals brings, so the crystal may be unstable against one.", "The values with spin–orbit coupling rest on a further run, with no atom moved. All the others leave it out. In our tests on six compounds, our DFT code and VASP differed by 0.01 eV per atom on average in the coupling's effect on the formation energy.", "The hull is built from a list of measured and predicted phases of these elements, in the same method. Most of those were relaxed by a learned potential and then loosely by DFT, which in a few left the potential's cell as it was.", "In our tests the cohesive energies of 22 transition metals missed by 0.4 eV per atom on average, and a compound carries its elements' errors in proportion.", "The states at the Fermi level are averaged over about 0.1 eV.", "The formation energy is relative to hcp Mg, fcc Pd (ferromagnetic in r²SCAN, unlike the real metal; the moments lower that metal by about 10 meV per Pd atom) and fcc Au.", "Our list of phases has no other structure of this formula, so none was compared."], "values": {"formation_energy_eV_per_atom": -0.46, "energy_above_hull_meV_per_atom": 51, "cohesive_energy_eV_per_atom": 3.49, "band_gap_eV": 0.0, "states_at_fermi_level_per_eV_per_atom": 0.27, "unenhanced_sommerfeld_coefficient_mJ_per_K2_per_mol_of_atoms": 0.62, "density_g_per_cm3": 12.27, "volume_Å3_per_atom": 18.22, "magnetic_order": "none", "formation_energy_with_spin_orbit_eV_per_atom": -0.472, "band_gap_with_spin_orbit_eV": 0.0, "states_at_fermi_level_with_spin_orbit_per_eV_per_atom": 0.27, "dimensions_of_bonding": 3, "is_polar": false, "nearest_neighbours_Å": {"Au–Au": 2.78, "Mg–Pd": 2.78}, "neighbours": {"Mg": "2 Pd at 2.78 Å and 8 Au at 2.85 Å", "Pd": "4 Mg at 2.78 Å and 8 Au at 2.85 Å [cuboctahedron]", "Au": "4 Au at 2.78 Å, 4 Mg at 2.85 Å and 2 Pd at 2.85 Å"}, "shortest_distances_of_other_pairs_Å": {"Mg–Mg": 3.93}, "lowest_mixture_of_other_formulas": [{"formula": "MgPdAu2", "space_group": "P4/mmm", "share_of_atoms": 0.571, "formation_energy_eV_per_atom": -0.536, "structure_is_from": "Alexandria"}, {"formula": "Mg2Au3", "space_group": "I4/mmm", "share_of_atoms": 0.238, "formation_energy_eV_per_atom": -0.533, "structure_is_from": "Alexandria"}, {"formula": "MgAu3", "space_group": "Cmcm", "share_of_atoms": 0.191, "formation_energy_eV_per_atom": -0.408, "structure_is_from": "the Materials Project"}], "energy_above_that_mixture_meV_per_atom": 51}, "structure": {"cell": {"a": 5.56, "c": 8.254}, "sites": [["Mg", "4c", 0, 0.5, 0], ["Pd", "2a", 0, 0, 0], ["Au", "8f", 0.25, 0.25, 0.25]], "relaxed_in": "r²SCAN", "before_relaxation": {"source": "a calculated one from the Alexandria database", "space_group": "I4/mmm", "cell": {"a": 5.65, "c": 8.238}, "sites": [["Mg", "4c", 0, 0.5, 0], ["Pd", "2a", 0, 0, 0], ["Au", "8f", 0.25, 0.25, 0.25]]}}, "notes_on_the_results": {"notes": ["No lower state came from starting with parallel or opposed spins.", "Its electrons could fill whole bands, but these overlap the next by at least 1.01 eV."]}, "run_times": {"relaxation_and_ground_state": ["The learned potential PET-MAD, first guess at the structure, which DFT may not use (7 atoms): 10 s on 4 vCPUs (Intel Xeon).", "Our DFT code, r²SCAN single point, 9 runs: from 6 s (7 atoms, 245 k-points, light settings) to 17 s (14 atoms, 150 k-points, spin-polarised, light settings) on 4 vCPUs (AMD EPYC), summing to 89 s.", "Our DFT code, r²SCAN single point (14 atoms, 216 k-points, spin-polarised, light settings): 8 s on 16 vCPUs (AMD EPYC).", "Our DFT code, r²SCAN relaxation (7 atoms, 7×7×7 k-mesh, 5 steps): 15 s on 4 vCPUs (AMD EPYC).", "Our DFT code, r²SCAN relaxation (7 atoms, 9×9×9 k-mesh, 5 steps): 10 s on 16 vCPUs (AMD EPYC).", "Our DFT code, r²SCAN single point with band energies (7 atoms, 7×7×7 k-mesh, bands at 153 k-points): 16 s on 4 vCPUs (AMD EPYC).", "Our DFT code, r²SCAN single point with density of states (7 atoms, 6×6×6 k-mesh, 12×12×12 k-mesh for the density of states): 17 s on 4 vCPUs (AMD EPYC).", "Our DFT code, r²SCAN+SOC single point with density of states (7 atoms, 6×6×6 k-mesh, 12×12×12 k-mesh for the density of states): 17 s on 16 vCPUs (AMD EPYC).", "Together these used 19 vCPU-minutes."]}}